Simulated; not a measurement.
{"title": "A matched pair for the selective deposition of TiN: TiI₄, with aniline as the inhibitor, on Cu(111) and on SiO₂", "precursor": "TiI₄ [titanium tetraiodide]", "inhibitor": "aniline", "co-reactant": "NH₃ [ammonia]", "series": ["Selective deposition: TiI₄ [titanium tetraiodide], after aniline, on two surfaces. The first is each member in turn, and the second is amorphous SiO₂ with 4.1 OH per nm²", "Selective deposition: each precursor, after aniline, on two surfaces. The first is bare Cu(111), and the second is amorphous SiO₂ with 4.1 OH per nm²"], "method": "Plane-wave PAW DFT, on periodic slabs. Learned potentials quenched any glass and proposed the poses and paths, and r²SCAN+rVV10 refined the lowest, so it gives the structures, bond lengths and charges. The other functionals' energies are single points on those structures, with hybrids only where the slab has a gap. A lower pose or path may exist, and only a few sorts of first reaction were searched. On a layer those were up to three sorts at what is left of the surface, and one attack on the inhibitor.", "known_errors": "Such calculations failed our test of whether they predict a measured selectivity. A kinetic rule, which we fixed beforehand, turned their energies into a call of growth on one surface, on the other, or with no selectivity. It was right for 22 of 50 published cases (44%), where always saying “no selectivity” is right for 25. Of the 25 selective cases it got 6 and had 3 backwards, and it called 9 of the other 25 selective. Where all the functionals agreed it was right for 19 of 38. On 24 further cases it got 11, as does that same guess. This tests the slabs, the energies and that rule together, and says nothing of any one energy's accuracy. The simpler comparisons of rates that are given here weren't tested themselves, and neither they nor the methods' agreement should be read as a forecast of whether or where a film grows. Each surface is one small, ideal patch, which is taken to stay as it is. A rate is that of the most reactive site that was found, however scarce, so a face with few such sites can seem as reactive as one with many. Steps, grain boundaries, dirt, later reactions, the precursor's decomposition in the gas and the growth of nuclei are left out, so a ratio of first steps' rates isn't a film's selectivity. This method's transition states missed our check against measurements: r²SCAN+rVV10 put 18 of 19, mostly of small molecules on silicon and metals, lower against the gas than experiments do, and was off by 0.38 eV on average (76% of their mean size, or 3.7 decades in a rate at 250 °C), and rev-vdW-DF2 by 0.30 eV (59%). A second check judged r²SCAN+rVV10's mean errors by pass marks that we fixed beforehand. Its measurements are mostly of small molecules, and its desorptions mostly of weakly bound ones, near 200 K. The 55 free-energy barriers to desorption from metals were 22% off, mostly too high, which passes, but is no better than guessing one value for all (rev-vdW-DF2 was 30% off, mostly too low, and misses). Without Au and Ag r²SCAN+rVV10's error is 32%, which would miss. The 31 on bare oxides and graphite were 18% off, which passes (rev-vdW-DF2 was 29% off, and misses). The 20 prefactors of desorption were 1.5 decades off, mostly too high, which only just passes, but is no better than guessing one value for all. The 16 free-energy barriers to a first reaction on metals were 26% off, mostly too low, which misses (rev-vdW-DF2 was 26% off, mostly too low, and misses). The 14 free-energy barriers to a layer's decomposition on metals were 51% off, mostly too high, which misses, and is no better than guessing one value for all (rev-vdW-DF2 was 50% off, and misses). The worst was four times too high, in a perfect layer that left its fragments no free site, and 3 more layers gave no value. The 10 chances that a precursor reacts at a collision were 4.2 decades off, too high in 8, which misses, and is no better than guessing one value for all (rev-vdW-DF2 was 4.0 decades off, too high in 8, and misses). About half of those references are our estimates from the dose that saturates a face, whereas the calculation is for its best site. The 12 chances that H₂ or CH₄ reacts at a collision with a metal were 1.6 decades off, too high in 12, which passes (rev-vdW-DF2 was 1.0 decades off, too high in 10, and passes). The 43 full layers' densities were 27% off, which misses. On metals the outcome was right for 42 of 43 molecules that react on heating, and 18 of 27 that leave whole, which misses. Another 5 of its slowest cases hadn't ended. No rate was checked for a precursor of Mo, Ru or Hf, on a native oxide, or for any precursor on a layer. The SiO₂ slab isn't in its lowest form. The values here count from the slab as it was prepared, unless they say otherwise.", "definitions": "Energies are electronic ones, in eV, with no zero-point term. A binding energy, a top and a reaction energy count from the surface and the molecule apart, and are negative where they lie lower. A reaction's top is its highest saddle, or what stands in for one, and its products may lie higher still. Its barrier is that top above the whole molecule's bound state, as it's given. No barrier was searched between that state and the gas or a path's start, so the desorption barrier is taken as the binding's size. A reaction's values are those of the site where its path was followed, and its product may lie lower at another. A table of the fastest reaction's rates takes each method's own fastest at each temperature. But on a layer each reaction's way in from the gas was followed too, and gives the top where it's the harder step. A layer's loss counts from the intact layer, with any co-reactant apart. It's that of one of the better-held molecules, so a weaker one may go sooner, and the last ones later. A method that has no value for it is given r²SCAN+rVV10's in the fates. Those and the uptakes are a freshly dosed layer's, before any co-reactant. A star marks what is bound to the surface, and ·H a molecule or ligand that has taken up a hydrogen.", "rates": {"about": "Rates are by transition-state theory, from each named method's energies on r²SCAN+rVV10's structures, with a value for each temperature. The spread is the range of the methods' logarithms. rev-vdW-DF2 and optB88-vdW are close kin, so their agreement shows little. Gases are ideal, with their translation, rigid rotation, symmetry number and spin. Calculated vibrations are r²SCAN+rVV10's harmonic ones, of the whole molecule and of the surface's light atoms that it engages. A small imaginary one counts as real, and any under 50 cm⁻¹ is raised to that. Vibrations from the clean face are r²SCAN+rVV10's harmonic ones for the same sort of state without the inhibitor, so they leave out any entropy that crowding takes. Estimated vibrations come from a rule of ours, which turns a gas's rigid motions into soft vibrations and is fitted to calculated ones, so their prefactors are only typical ones. On 919 calculated states, most of them outside that fit, it misses the free energy's thermal part by 12% on average (about 13-fold in a rate at 280 °C), and by far more with bulky ligands, so it's shifted to match a like calculated state where there is one. Every site is taken to cover 0.2 nm², to match the calculated one, to ignore its neighbours and to trap each molecule that strikes it while it's empty. Desorption follows from that by detailed balance. “At once” marks a constant over kT/h, about 10¹³ s⁻¹, where this theory fails and no spread is given. A reaction's rate is how fast an unreacted site is converted for good, if that were its only reaction. A product can fall back until its by-product leaves, or until a further step uses it up, which is assumed to take a second. Only the time that a site spends unreacted is counted, so a rate can exceed that step's. A layer's group that leaves as a molecule counts as lost only once it's in the gas. An H atom that splits off an arriving molecule on a metal is assumed not to return. The rate includes the wait for a molecule, so it can't exceed the collisions, and methods that all reach that limit may still differ on the barrier. Tunnelling, other conformers and a weakly bound molecule's free gliding are left out, so the spread isn't the whole error. These are single steps on an ideal face, and not rates of growth.", "celsius": [250, 400, 550], "pressures_Pa": {"precursor": 10, "inhibitor": 100, "co-reactant": 100}}, "surfaces": {"Cu(111)": {"is": "bare Cu(111)", "work_function_eV": {"r²SCAN+rVV10": 4.93}}, "SiO₂": {"is": "amorphous SiO₂ with 4.1 OH per nm²", "note": "This is one patch of 1.5 nm² of one glass, whose sites differ from each other and from other patches'. It has strained small rings, and hollows about 5 Å deep.", "slab's_band_edges_from_the_vacuum_eV": {"r²SCAN+rVV10": {"highest_filled": -8.15, "lowest_empty": -1.93}, "HSE06-D3(BJ)": {"highest_filled": -9.09, "lowest_empty": -1.75}}}}, "precursor_on_the_clean_surfaces": {"Cu(111)": {"cell": "0.88 nm², 64 atoms before the gas, 4×4 k-points and 510 eV", "whole_molecule": {"held_by": "3 bonds between its Ti and the face's Cu and 9 bonds between its I and the face's Cu", "shortest_distances_Å": {"its Ti to the face's Cu": 2.45, "its I to the face's Cu": 2.67}, "its_most_stretched_bond": "Ti–I, by 16%", "bader_charge_of_the_bound_molecule_e": -0.41, "binding_energy_eV": {"r²SCAN+rVV10": -3.23, "rev-vdW-DF2": -2.26, "optB88-vdW": -2.21, "spread": "1.02 eV (32%)"}, "vibrations": "calculated", "desorption": {"log10_prefactor_per_second_at_400_C": 16.7, "log10_rate_constant_per_second": {"r²SCAN+rVV10": [-13.2, -6.5, -2.3], "rev-vdW-DF2": [-3.8, 0.8, 3.6], "optB88-vdW": [-3.3, 1.2, 4.0], "spread": [9.9, 7.7, 6.3]}}}, "fastest_reaction_by_r²SCAN+rVV10_at_400_C": {"equation": "TiI₄ → TiI₃* + I*", "doubts": ["Some of these results are doubtful; see the notes after them."], "sort": "scission of its Ti–I bond", "lengths_at_its_top_Å": {"Ti–I, parting": 3.94}, "bader_charge_of_the_gas's_atoms_at_its_end_e": -0.23, "reaction_energy_eV": {"r²SCAN+rVV10": -3.08, "rev-vdW-DF2": -2.32, "optB88-vdW": -2.29, "spread": "0.79 eV (26%)"}, "vibrations": "calculated", "log10_prefactor_per_second_at_400_C": 12.4, "notes_on_the_results": {"doubts": ["By r²SCAN+rVV10 at 400 °C its product mostly falls back, so its rate rests on the assumed further step, and would be higher if that is quicker, as when its parts move apart on the metal or one of them desorbs."]}}}, "SiO₂": {"cell": "1.45 nm², 101 atoms before the gas, 1×1 k-points and 540 eV", "whole_molecule": {"held_by": "2 bonds between its Ti and the face's O and 1 hydrogen bond between its I and the face's H", "shortest_distances_Å": {"its Ti to the face's O": 2.2, "its I to the face's H": 2.68}, "its_most_stretched_bond": "Ti–I, by 7%", "bader_charge_of_the_bound_molecule_e": -0.02, "binding_energy_eV": {"r²SCAN+rVV10": -0.78, "rev-vdW-DF2": -0.57, "optB88-vdW": -0.82, "HSE06-D3(BJ)": -1.07, "ωB97M-V": -0.9, "spread": "0.50 eV (64%)"}, "vibrations": "calculated", "desorption": {"log10_prefactor_per_second_at_400_C": 18.0, "log10_rate_constant_per_second": {"r²SCAN+rVV10": [11.6, 13.0, "at once"], "rev-vdW-DF2": ["at once", "at once", "at once"], "optB88-vdW": [11.1, 12.7, "at once"], "HSE06-D3(BJ)": [8.8, 10.9, 12.1], "ωB97M-V": [10.4, 12.1, 13.2]}}}, "fastest_reaction_by_r²SCAN+rVV10_at_400_C": {"equation": "O–H* + TiI₄ → O–TiI₃* + HI", "sort": "exchange of its I with the face's O–H", "lengths_at_its_top_Å": {"O–H, parting": 1.11, "H–I, forming": 2.01, "Ti–O, forming": 1.94}, "reaction_energy_with_the_by_product_in_the_gas_eV": {"r²SCAN+rVV10": -0.48, "rev-vdW-DF2": -0.46, "optB88-vdW": -0.64, "HSE06-D3(BJ)": -0.74, "ωB97M-V": -0.68, "spread": "0.28 eV (58%)"}, "desorption_barrier_of_the_by_product_eV": {"r²SCAN+rVV10": 0.24, "rev-vdW-DF2": 0.22, "optB88-vdW": 0.32, "HSE06-D3(BJ)": 0.34, "ωB97M-V": 0.26, "spread": "0.12 eV (50%)"}, "vibrations": "calculated", "log10_prefactor_per_second_at_400_C": 12.3, "notes_on_the_results": {"doubts": ["A path with a saddle 0.10 eV lower was passed over, for its poorer product or its other stages."]}}}}, "inhibitor_on_the_clean_surfaces": {"Cu(111)": {"cell": "0.88 nm², 64 atoms before the gas, 4×4 k-points and 510 eV", "whole_molecule": {"held_by": "1 bond between its N and the face's Cu", "shortest_distances_Å": {"its N to the face's Cu": 2.21}, "bader_charge_of_the_bound_molecule_e": 0.06, "binding_energy_eV": {"r²SCAN+rVV10": -1.18, "rev-vdW-DF2": -0.86, "optB88-vdW": -0.96, "spread": "0.32 eV (27%)"}, "vibrations": "calculated", "desorption": {"log10_prefactor_per_second_at_400_C": 16.9, "log10_rate_constant_per_second": {"r²SCAN+rVV10": [6.8, 9.1, 10.5], "rev-vdW-DF2": [9.8, 11.4, 12.4], "optB88-vdW": [8.9, 10.7, 11.8], "spread": [3.0, 2.3, 1.9]}}}, "fastest_reaction_by_r²SCAN+rVV10_at_400_C": {"equation": "aniline → NHPh* + H*, by N–H scission", "doubts": ["Some of these results are doubtful; see the notes after them."], "sort": "scission of its N–H bond", "lengths_at_its_top_Å": {"N–H, parting": 1.62}, "bader_charge_of_the_gas's_atoms_at_its_end_e": -0.78, "reaction_energy_eV": {"r²SCAN+rVV10": -0.78, "rev-vdW-DF2": -0.26, "optB88-vdW": -0.29, "spread": "0.52 eV (67%)"}, "vibrations": "calculated", "log10_prefactor_per_second_at_400_C": 12.7, "notes_on_the_results": {"doubts": ["By r²SCAN+rVV10 at 400 °C its H could return within a second, so its rate holds only if that H is carried off.", "Its reaction energy is that of a lower form of the product, to which no way was calculated."]}}, "other_reactions": [{"equation": "aniline → C₆H₆N* + H*, by C–H scission", "r²SCAN+rVV10": {"reaction_energy_eV": -0.48}}]}, "SiO₂": {"cell": "1.45 nm², 101 atoms before the gas, 1×1 k-points and 540 eV", "whole_molecule": {"held_by": "1 hydrogen bond between its N and the face's H", "shortest_distances_Å": {"its N to the face's H": 1.73}, "bader_charge_of_the_bound_molecule_e": 0.11, "binding_energy_eV": {"r²SCAN+rVV10": -1.13, "rev-vdW-DF2": -1.03, "optB88-vdW": -1.3, "HSE06-D3(BJ)": -1.16, "ωB97M-V": -1.17, "spread": "0.27 eV (24%)"}, "vibrations": "calculated", "desorption": {"log10_prefactor_per_second_at_400_C": 17.1, "log10_rate_constant_per_second": {"r²SCAN+rVV10": [7.5, 9.6, 11.0], "rev-vdW-DF2": [8.5, 10.4, 11.6], "optB88-vdW": [5.8, 8.4, 9.9], "HSE06-D3(BJ)": [7.2, 9.4, 10.8], "ωB97M-V": [7.1, 9.4, 10.8], "spread": [2.7, 2.0, 1.7]}}}, "fastest_reaction_by_r²SCAN+rVV10_at_400_C": {"equation": "OH* + aniline → NHPh* + H₂O", "doubts": ["Some of these results are doubtful; see the notes after them."], "sort": "condensation of its N–H with the face's O–H group", "lengths_at_its_top_Å": {"N–H, parting": 1.34, "O–H, parting": 1.34, "Si–N, forming": 1.85, "H–O, forming": 1.18}, "desorption_barrier_of_the_by_product_eV": {"r²SCAN+rVV10": 0.5, "rev-vdW-DF2": 0.38, "optB88-vdW": 0.46, "HSE06-D3(BJ)": 0.39, "ωB97M-V": 0.47, "spread": "0.12 eV (24%)"}, "vibrations": "calculated", "log10_prefactor_per_second_at_400_C": 11.8, "notes_on_the_results": {"doubts": ["An approximate top stands in for its transition state, so its rate is rough.", "Its top is a saddle that a separate search of ours found, and wasn't converged again here."]}}, "other_reactions": [{"equation": "aniline → NHPh* + H*, by N–H scission, opening one of the face's Si–O bonds", "r²SCAN+rVV10": {"reaction_energy_eV": -0.46}, "notes_on_the_results": {"doubts": ["At 400 °C its product mostly falls back."]}}]}}, "inhibitor_layers": {"Cu(111)": {"form": "a layer of C₆H₆N from aniline, held by N–Cu bonds (aniline → C₆H₆N* + ½ H₂)", "height_Å": 6.4, "bonds_to_the_face": {"N–Cu": {"for_each_molecule": 2.0, "mean_Å": 2.04}}, "share_of_the_face_hidden_from_above": 1.0, "widest_opening_from_above_Å": 0.1, "widest_opening_with_one_missing_Å": 1.8, "energy_of_adding_the_first_eV": {"r²SCAN+rVV10": -0.46, "rev-vdW-DF2": -0.1, "optB88-vdW": -0.18, "spread": "0.36 eV (78%)"}, "loss_by_NH₃": {"equation": "C₆H₆N* + NH₃ → aniline + NH₂*", "doubts": ["Some of these results are doubtful; see the notes after them."], "reaction_energy_with_the_by_product_in_the_gas_eV": {"r²SCAN+rVV10": 0.38, "rev-vdW-DF2": 0.26, "optB88-vdW": 0.44, "spread": "0.18 eV (47%)"}, "vibrations": "calculated", "log10_rate_per_molecule_per_second": {"r²SCAN+rVV10": [-3.5, -2.1, -1.1], "rev-vdW-DF2": [-3.8, -2.3, -1.3], "optB88-vdW": [-3.4, -2.0, -1.1], "spread": [0.4, 0.3, 0.2]}, "notes_on_the_results": {"doubts": ["The layer is crowded, in that its weakest molecule gains 0.6 eV less than a lone one in r²SCAN+rVV10. Any one molecule's loss can relieve that, so a fast loss may only thin the layer."]}}, "notes_on_the_results": {"doubts": ["At 200 °C, with the inhibitor at 100 Pa and what it gives off at 0.1 Pa, this layer's free energy is about 1.2 eV a cell above that of the clean face, by r²SCAN+rVV10 and a lone molecule's thermal terms. So it would fill only with more of the inhibitor, or less of that gas."]}}, "SiO₂": {"form": "a layer of C₆H₆N from aniline, held by N–Si bonds, in place of some of the face's OH (aniline + OH* → C₆H₆N* + H₂O)", "molecules_in_the_cell": 5, "molecules_per_nm2": 3.4, "height_Å": 3.9, "bonds_to_the_face": {"N–Si": {"mean_Å": 1.7}}, "hydrogen_bonds": {"the face's O–H to its N": {"for_each_molecule": 0.2, "mean_Å": 1.78}, "its N–H to the face's O": {"for_each_molecule": 0.2, "mean_Å": 2.17}}, "share_of_the_face_hidden_from_above": 0.81, "widest_opening_from_above_Å": 3.2, "widest_opening_with_one_missing_Å": 4.3, "energy_of_adding_the_first_eV": {"r²SCAN+rVV10": 0.11, "rev-vdW-DF2": 0.12, "optB88-vdW": -0.07, "HSE06-D3(BJ)": -0.05, "ωB97M-V": 0.0, "spread": "0.19 eV (173%)"}, "notes_on_the_results": {"doubts": ["By r²SCAN+rVV10 this form wouldn't be taken up in 100 s at 100 Pa and then stay for a second, between 100 and 300 °C, so the layer may not form.", "At 200 °C, with the inhibitor at 100 Pa and what it gives off at 0.1 Pa, this layer's free energy is about 0.4 eV a cell above that of a layer of 1 molecule, by r²SCAN+rVV10 and a lone molecule's thermal terms. So it would fill only with more of the inhibitor, or less of that gas."]}}}, "precursor_on_a_full_layer": {"Cu(111)": {"note": "These take the layer as given, though r²SCAN+rVV10 doesn't show it to stay at 400 or 550 °C.", "cell": "1.48 nm², with 212 atoms in the slab and its layer, 2×2 k-points and a cutoff of 510 eV", "whole_molecule": {"held_by": "no bond or hydrogen bond, going by distances", "shortest_distances_Å": {"its I to an inhibitor's H": 3.18}, "height_of_its_Ti_above_the_undisturbed_layer's_highest_heavy_atom_Å": 4.2, "bader_charge_of_the_bound_molecule_e": -0.16, "binding_energy_eV": {"r²SCAN+rVV10": -0.47, "rev-vdW-DF2": -0.45, "optB88-vdW": -0.63, "spread": "0.18 eV (38%)"}, "vibrations": "estimated", "desorption": {"log10_rate_constant_per_second": {"r²SCAN+rVV10": ["at once", "at once", "at once"], "rev-vdW-DF2": ["at once", "at once", "at once"], "optB88-vdW": [12.7, "at once", "at once"]}}}}, "SiO₂": "It wasn't calculated, since this layer isn't shown to stay at any of these temperatures, by any of the methods."}, "precursor_on_a_layer_with_one_molecule_missing": {"Cu(111)": {"note": "These take the layer as given, though r²SCAN+rVV10 doesn't show it to stay at 400 or 550 °C.", "cell": "1.48 nm², with 199 atoms in the slab and its layer, 2×2 k-points and a cutoff of 510 eV", "whole_molecule": {"held_by": "no bond or hydrogen bond, going by distances", "shortest_distances_Å": {"its I to an inhibitor's H": 3.04}, "height_of_its_Ti_above_the_undisturbed_layer's_highest_heavy_atom_Å": 3.9, "bader_charge_of_the_bound_molecule_e": -0.14, "binding_energy_eV": {"r²SCAN+rVV10": -0.47, "rev-vdW-DF2": -0.44, "optB88-vdW": -0.64, "spread": "0.20 eV (43%)"}, "vibrations": "estimated", "desorption": {"log10_rate_constant_per_second": {"r²SCAN+rVV10": ["at once", "at once", "at once"], "rev-vdW-DF2": ["at once", "at once", "at once"], "optB88-vdW": [12.5, "at once", "at once"]}}}, "fastest_reaction_by_r²SCAN+rVV10_at_400_C": {"equation": "TiI₄ → TiI₃* + I*", "doubts": ["Some of these results are doubtful; see the notes after them."], "sort": "scission of its Ti–I bond", "lengths_at_its_top_Å": {"Ti–I, parting": 2.99}, "reaction_energy_eV": {"r²SCAN+rVV10": -0.77, "rev-vdW-DF2": -0.28, "optB88-vdW": -0.44, "spread": "0.49 eV (64%)"}, "vibrations": "from the clean face and estimated", "log10_prefactor_per_second_at_400_C": 13.1, "notes_on_the_results": {"doubts": ["By r²SCAN+rVV10 at 400 °C its product mostly falls back, so its rate rests on the assumed further step, and would be higher if that is quicker, as when its parts move apart on the metal or one of them desorbs."]}}}, "SiO₂": "It wasn't calculated, since this layer isn't shown to stay at any of these temperatures, by any of the methods."}, "comparison": {"about": "These are calculated steps on ideal slabs, and no forecast of whether or where a film grows, even where the methods agree. A rule that we built on such steps called 22 of 50 published cases of selective deposition rightly (44%), where always saying “no selectivity” gets 25. What follows comes from the same states as the rates above. The precursor's uptake is how often an empty site gains it for at least a second. Where the bound molecule stays that long, every collision is assumed to count, less any that a calculated saddle before that state turns back. Otherwise it's the collisions times the chance of its likeliest reaction that leaves its central atom there. It has a range where a product can fall back or carry that atom off, or where the whole molecule, if it ignored its neighbours, would fill most sites but leaves within a second, as the further step that uses that state up takes a second or no time. Where r²SCAN+rVV10 has a by-product leave within that second, its calculated exit is the further step, and gives no range. By our own criterion the inhibitor stays where a lone molecule takes the layer's form within 100 s at 100 Pa, and then can't return to the gas within a second. A form that loses an H to a metal, or an acidic one to a bare metallic nitride's N or a metal's adsorbed O (whose hop to the metal is assumed), stays instead unless it's over 0.2 eV uphill in free energy, with that H adsorbed or gone as H₂ at 0.1 Pa, and always where we lack the H's energy. The layer is then taken to be complete, unless heat removes one of its molecules, or takes one over the top of a scission on a metal (other than a β hydrogen's), within a second, which may only thin it, and the precursor then has no rate. Nor has it where a form that wouldn't last crosses such a top, or loses one of two fragments other than H, sooner than it returns to the gas. Otherwise, where no form stays the surface is taken to be clean, though a few molecules may still break there, and where only another form does, whose layer wasn't calculated, the precursor has no rate. A layer is full by our own cut-off on what a further molecule gains, and a missing molecule's site is as it was before the inhibitor came. Further bonds, cross-links and reactions of a molecule's leftover ligands are left out, and only a few sorts of loss were searched. A form that has given off a by-product is assumed not to return, though on a hydroxylated oxide it might, by taking a neighbouring OH's proton.", "the_inhibitor's_fate": {"Cu(111)": {"note": "These leave out its decomposition, which has no calculated rate.", "r²SCAN+rVV10": ["stays only if its by-product can't return", "doesn't stay", "doesn't stay"], "rev-vdW-DF2": ["doesn't stay", "doesn't stay", "doesn't stay"], "optB88-vdW": ["doesn't stay", "doesn't stay", "doesn't stay"]}, "SiO₂": {"r²SCAN+rVV10": ["reacts too slowly to stay", "reacts too slowly to stay", "reacts too slowly to stay"], "rev-vdW-DF2": ["reacts too slowly to stay", "reacts too slowly to stay", "reacts too slowly to stay"], "optB88-vdW": ["reacts too slowly to stay", "reacts too slowly to stay", "reacts too slowly to stay"], "HSE06-D3(BJ)": ["reacts too slowly to stay", "reacts too slowly to stay", "reacts too slowly to stay"], "ωB97M-V": ["reacts too slowly to stay", "reacts too slowly to stay", "reacts too slowly to stay"]}}, "log10_of_the_precursor's_uptake_on_Cu(111)_over_that_on_SiO₂": {"without the inhibitor": {"r²SCAN+rVV10": [2.6, 3.3, 3.7], "rev-vdW-DF2": [3.2, 3.4, "1.0 to 4.1"], "optB88-vdW": [1.1, 1.6, "-0.6 to 2.7"], "spread": [2.1, 1.8, 4.3]}}, "at_400_C": {"the inhibitor": "By r²SCAN+rVV10, on Cu(111) the inhibitor doesn't stay, and on SiO₂ it reacts too slowly to stay. On SiO₂ the inhibitor would react in about 10^3.9 s, so a longer dose or a slightly lower barrier would leave some of it. On SiO₂ the inhibitor's own barrier is rough, as its top is no saddle.", "without the inhibitor": "By r²SCAN+rVV10, on Cu(111) the precursor binds by 3.2 eV and stays, and is assumed to be taken up at every collision, which is an upper limit, as any barrier on its way in is left out. On SiO₂ the precursor is taken up by reacting (O–H* + TiI₄ → O–TiI₃* + HI), at about 10^1 s⁻¹. On SiO₂ that reaction may have an easier way than the one that is given, so the rate may be too low. Its calculated uptake is at least tenfold faster on Cu(111) by all 3 methods. It's over 1 s⁻¹ on both by all 3 methods."}}, "run_times": {"about": "Measured hours of all the calculations that this pair draws on, most of which other records share. A card is a GPU.", "programs": ["dft", "dft", "PET-MAD-S 1.6.0", "dft-python", "simple-dftd3 1.7"], "r²SCAN+rVV10": {"core_hours": 1683.51}, "rev-vdW-DF2": {"core_hours": 147.58}, "optB88-vdW": {"core_hours": 127.19}, "HSE06-D3(BJ)": {"core_hours": 18.96, "card_hours": 0.09}, "ωB97M-V": {"core_hours": 21.52, "card_hours": 0.16}, "searches, and other runs": {"core_hours": 501.56, "card_hours": 0.2}}}